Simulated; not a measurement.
{"material": "amorphous SiO₂/largely crystalline HfO₂ with an oxide layer of 75% Sm and 25% Al", "family": "dipole layers between amorphous silica and largely crystalline hafnia", "design": {"dopant": "Sm", "codopant": "Al", "share": 25}, "added_cations_1e14_per_cm2": {"Al": 1.81, "Sm": 5.44}, "method": "Learned potentials made this structure. NEP89 quenched the two films, and PET-MAD relaxed them, and then, with every mass set to 25 u, melted the middle of the stack at 5000 K, held it at 3200 K for 4.5 ps, cooled it to 1400 K in 9 ps and then to 100 K, and relaxed it. r²SCAN in our DFT code at 500 eV (PAW, Γ point, dipole correction) then relaxed it for up to 12 steps, towards 0.12 eV/Å. Atoms tagged 0 stayed where the potentials put them, and those tagged 2 moved as one body. The undoped stacks' and crystalline oxides' values were calculated beforehand in our DFT code, with the same PAW files. A threshold shift is the vacuum step of a blank, which is the same stack with a layer of HfO₂, less this stack's. The learned potential is poor for open 4f shells, so it melted Y in place of Sm, and only the DFT relaxation tells the two apart. There Sm is trivalent, with its 4f electrons held in the core, so their levels are left out of the gap.", "check_against_measurements": "This method missed its check: for six elements, differences between mean shifts were 0.32 V off, where 0.25 was allowed and predicting no change gives 0.44. That supports a large change's direction, and not its size. The other quantities are unchecked. Measured with Al alone, in other stacks: +40 mV for each 10¹⁴/cm² (Suarez-Segovia et al., IEEE Electron Device Letters), and +0.12 V for 0.56 nm of its oxide (Zheng et al., IEEE Transactions on Electron Devices, 2022). No measured shift was compared for Sm.", "limits": "There is no silicon channel, gate metal or fixed charge, and the layer was put at the interface by hand. The potentials have no explicit long-range electrostatics. PET-MAD's energies favour large dipoles more than r²SCAN's do, so it probably exaggerates differences between layers. The slab's free faces can set its gap. The melt's height is fixed by an assumed volume for each oxide, which the added thickness mostly repeats.", "note": "This is one small glass. Its step scatters from glass to glass by 0.6 to 1.2 V, depending on the layer, so only the mean of many is a prediction. A state's shares are as our DFT code divides it among the atoms, and another division would give other shares.", "caution": "Some of these results are doubtful; see the notes after them.", "zero_of_the_shifts": "The blank only adds HfO₂ to HfO₂, which should shift nothing, yet its vacuum step lies 0.26 ± 0.05 V from that of the stack with no layer, for an unknown cause. So the zero of these shifts is unsure by about that much, and those from the blank were mostly more negative than the measured ones.", "threshold_shift_of_all_cells_V": {"mean": -0.41, "standard_error": 0.08, "cells": 128, "mean_from_the_stack_with_no_layer": -0.145}, "r2SCAN": {"vacuum_step_hafnia_less_silica_eV": -1.189, "slab_gap_eV": 3.699, "highest_filled_state_shares": {"O": 0.94, "Si": 0.0, "Hf": 0.02, "Sm": 0.03, "Al": 0.01}, "lowest_empty_state_shares": {"O": 0.39, "Si": 0.0, "Hf": 0.61, "Sm": 0.0, "Al": 0.0}, "threshold_shift_V": -0.404, "largest_force_left_eV_per_angstrom": 0.423, "dopants": {"Al": {"effective_coordination_number": 4.2, "oxygen_bond_angstrom": 1.784, "share_of_its_oxygens_on_Si": 0.44, "share_of_its_oxygens_on_Hf": 0.44}, "Sm": {"effective_coordination_number": 5.49, "oxygen_bond_angstrom": 2.324, "share_of_its_oxygens_on_Si": 0.23, "share_of_its_oxygens_on_Hf": 0.74}}, "Si_O_Si_bridges": 45, "oxygens_on_one_Si": 6, "O_O_bonds": 0}, "structure_from_the_learned_potentials": {"cell_angstrom": [10.5, 10.5, 29.0], "elements": "O O O Si O Si O Si O O O Si Si O Si O Si O O Si O O O Si Si O O O Si Si O Si O Si O Si O Si O Si O O Si O Si O O O O Si O O O O O O O O O O Si O Si O Si O O O O O Si O O O O O Hf O Hf Hf Hf Hf O O O O Hf O O Hf O O Hf O O Hf O O Hf O O O Hf O O O O Hf O Hf Hf O O O Hf O Hf O Hf O Hf O O Hf O O O O O O O O O O Hf Hf O Hf O Hf O O Hf O O O Sm Sm Sm O O O O O Al Sm O O Sm Sm O Al O O", "tags": "00010110010111000001011011011100011010101001101101001010110000110101000111112111221121212222221222112111212122122211121211122221211211212212211211111111111111111111", "positions_angstrom": [[5.747, 2.725, 7.671], [1.735, 3.892, 5.702], [0.318, 4.396, 7.849], [6.419, 2.928, 9.152], [6.294, 5.914, 7.531], [5.139, 4.0, 11.709], [1.896, 3.74, 9.885], [0.259, 4.372, 6.221], [9.318, 0.576, 5.44], [9.969, 5.346, 13.326], [5.131, 6.697, 5.435], [9.157, 6.805, 13.577], [0.885, 4.867, 9.268], [2.115, 8.837, 12.722], [8.843, 1.992, 6.101], [10.344, 5.91, 5.818], [7.461, 5.685, 8.633], [9.013, 8.357, 6.08], [1.593, 8.544, 7.804], [6.205, 9.501, 11.07], [6.5, 4.325, 5.48], [5.767, 9.111, 9.572], [0.556, 2.581, 17.977], [5.953, 2.95, 6.082], [1.69, 7.909, 9.315], [5.937, 8.046, 11.877], [3.918, 0.04, 8.667], [10.242, 4.998, 10.475], [0.36, 5.152, 11.966], [4.293, 8.985, 8.95], [9.634, 3.344, 5.611], [9.035, 6.769, 6.282], [1.346, 0.962, 8.473], [2.448, 3.348, 11.363], [2.966, 1.88, 11.664], [6.416, 5.857, 5.902], [0.645, 8.353, 10.494], [2.049, 9.017, 6.322], [7.134, 1.689, 9.888], [10.226, 0.905, 8.504], [7.117, 6.506, 9.985], [4.352, 7.884, 7.774], [3.193, 3.701, 6.43], [1.599, 6.303, 9.09], [6.75, 6.633, 11.548], [0.735, 9.336, 5.464], [3.148, 8.36, 9.927], [5.935, 5.356, 12.059], [9.304, 1.963, 7.67], [8.284, 1.079, 10.937], [8.743, 6.346, 7.855], [9.842, 10.011, 7.777], [3.574, 4.419, 11.823], [4.4, 3.028, 5.517], [10.165, 7.986, 13.105], [3.531, 5.275, 6.911], [5.459, 2.766, 12.689], [5.302, 3.544, 10.15], [7.236, 1.981, 5.766], [2.794, 10.474, 6.429], [9.833, 9.723, 6.177], [7.792, 6.409, 5.327], [0.957, 7.99, 12.089], [8.386, 1.764, 12.375], [3.943, 6.858, 6.537], [9.676, 0.998, 10.042], [7.516, 4.09, 8.95], [8.068, 6.75, 12.411], [2.828, 7.73, 5.724], [3.059, 2.506, 7.552], [2.815, 0.906, 7.782], [7.713, 10.02, 11.133], [2.55, 5.616, 15.29], [4.135, 0.021, 17.775], [2.358, 0.17, 19.671], [0.556, 5.108, 17.935], [0.516, 5.529, 23.243], [0.236, 0.011, 18.25], [9.335, 3.961, 18.38], [0.672, 1.36, 19.636], [2.266, 8.193, 22.138], [7.514, 5.53, 23.243], [2.036, 10.361, 16.373], [8.578, 6.865, 15.063], [7.516, 6.782, 21.659], [5.697, 2.715, 19.909], [9.265, 8.193, 22.141], [5.743, 7.878, 20.013], [7.513, 4.058, 21.855], [5.762, 2.942, 22.145], [0.514, 9.308, 21.855], [9.263, 4.382, 23.67], [7.516, 0.277, 23.249], [7.513, 1.531, 21.667], [9.354, 0.167, 15.86], [0.515, 0.276, 23.249], [5.769, 9.63, 23.67], [2.265, 4.379, 23.672], [3.843, 1.251, 16.084], [2.233, 2.717, 20.014], [7.517, 9.31, 21.852], [3.795, 5.193, 17.827], [7.567, 6.559, 19.408], [7.701, 2.753, 18.035], [5.76, 1.574, 23.621], [9.319, 7.873, 19.906], [2.263, 6.822, 23.61], [0.533, 6.688, 19.485], [5.764, 6.824, 23.612], [4.013, 5.529, 23.241], [4.092, 1.338, 19.527], [4.011, 4.056, 21.852], [9.263, 9.628, 23.673], [9.266, 1.572, 23.621], [2.249, 4.04, 18.395], [0.717, 7.925, 17.845], [4.021, 6.542, 16.172], [2.262, 1.569, 23.623], [0.469, 1.18, 16.352], [5.762, 4.384, 23.667], [2.235, 9.273, 18.16], [7.439, 7.788, 17.818], [9.254, 5.29, 19.832], [2.262, 2.939, 22.148], [0.514, 6.781, 21.657], [4.015, 6.782, 21.657], [2.267, 9.627, 23.668], [5.706, 0.22, 19.862], [9.267, 6.822, 23.615], [7.809, 10.413, 18.418], [2.222, 7.976, 19.98], [0.514, 1.529, 21.666], [5.857, 5.449, 19.326], [3.841, 7.806, 17.911], [9.263, 2.941, 22.146], [4.104, 6.496, 19.539], [4.012, 1.53, 21.665], [5.767, 8.193, 22.138], [8.058, 5.314, 17.57], [4.017, 0.276, 23.248], [4.019, 9.309, 21.854], [9.327, 2.419, 19.989], [7.368, 1.458, 19.551], [0.515, 4.056, 21.855], [1.388, 6.392, 11.989], [5.132, 10.44, 11.84], [5.88, 9.232, 18.305], [1.209, 4.068, 14.726], [5.788, 3.816, 17.536], [10.105, 2.702, 15.291], [3.751, 2.585, 17.903], [4.027, 0.589, 14.119], [2.233, 2.431, 15.653], [5.645, 2.057, 16.036], [7.559, 5.624, 15.866], [4.07, 8.99, 13.366], [4.497, 8.153, 15.193], [2.296, 5.419, 19.844], [8.041, 2.149, 14.628], [9.221, 9.055, 17.443], [1.176, 3.776, 12.386], [4.39, 1.388, 12.59], [7.707, 4.096, 15.095], [5.796, 5.672, 16.109]]}, "structure_after_r2SCAN": {"cell_angstrom": [10.5, 10.5, 29.0], "elements": "O O O Si O Si O Si O O O Si Si O Si O Si O O Si O O O Si Si O O O Si Si O Si O Si O Si O Si O Si O O Si O Si O O O O Si O O O O O O O O O O Si O Si O Si O O O O O Si O O O O O Hf O Hf Hf Hf Hf O O O O Hf O O Hf O O Hf O O Hf O O Hf O O O Hf O O O O Hf O Hf Hf O O O Hf O Hf O Hf O Hf O O Hf O O O O O O O O O O Hf Hf O Hf O Hf O O Hf O O O Sm Sm Sm O O O O O Al Sm O O Sm Sm O Al O O", "tags": "00010110010111000001011011011100011010101001101101001010110000110101000111112111221121212222221222112111212122122211121211122221211211212212211211111111111111111111", "positions_angstrom": [[5.747, 2.725, 7.671], [1.735, 3.892, 5.702], [0.318, 4.396, 7.849], [6.427, 2.921, 9.136], [6.294, 5.914, 7.531], [5.077, 3.974, 11.646], [1.873, 3.729, 9.839], [0.259, 4.372, 6.221], [9.318, 0.576, 5.44], [9.986, 5.361, 13.24], [5.131, 6.697, 5.435], [9.161, 6.778, 13.498], [0.901, 4.886, 9.246], [1.948, 8.953, 12.672], [8.843, 1.992, 6.101], [10.344, 5.91, 5.818], [7.461, 5.685, 8.633], [9.013, 8.357, 6.08], [1.593, 8.544, 7.804], [6.252, 9.484, 10.936], [6.5, 4.325, 5.48], [5.84, 9.093, 9.434], [0.805, 2.166, 17.725], [5.953, 2.95, 6.082], [1.727, 7.896, 9.291], [5.952, 8.043, 11.746], [3.918, 0.04, 8.667], [10.264, 5.065, 10.44], [0.425, 5.175, 11.92], [4.314, 8.992, 8.932], [9.634, 3.344, 5.611], [9.035, 6.769, 6.282], [1.346, 0.962, 8.473], [2.397, 3.316, 11.318], [2.924, 1.841, 11.531], [6.416, 5.857, 5.902], [0.623, 8.356, 10.39], [2.049, 9.017, 6.322], [7.138, 1.652, 9.821], [10.226, 0.905, 8.504], [7.2, 6.498, 9.999], [4.352, 7.884, 7.774], [3.193, 3.701, 6.43], [1.67, 6.294, 9.054], [6.713, 6.596, 11.525], [0.735, 9.336, 5.464], [3.183, 8.356, 9.935], [5.815, 5.365, 11.971], [9.304, 1.963, 7.67], [8.286, 1.059, 10.878], [8.743, 6.346, 7.855], [9.842, 10.011, 7.777], [3.523, 4.387, 11.761], [4.4, 3.028, 5.517], [10.035, 7.987, 12.9], [3.531, 5.275, 6.911], [5.412, 2.719, 12.592], [5.281, 3.524, 10.096], [7.236, 1.981, 5.766], [2.794, 10.474, 6.429], [9.833, 9.723, 6.177], [7.792, 6.409, 5.327], [0.89, 8.031, 11.989], [8.362, 1.754, 12.298], [3.943, 6.858, 6.537], [9.697, 0.997, 10.034], [7.516, 4.09, 8.95], [7.889, 6.655, 12.572], [2.828, 7.73, 5.724], [3.059, 2.506, 7.552], [2.815, 0.906, 7.782], [7.759, 9.984, 11.06], [2.586, 5.714, 14.757], [4.206, -0.276, 17.354], [2.495, -0.255, 19.283], [0.761, 4.664, 17.212], [0.648, 5.095, 22.81], [0.371, -0.373, 17.79], [9.463, 3.391, 17.742], [0.821, 0.915, 19.258], [2.399, 7.76, 21.706], [7.646, 5.096, 22.81], [2.158, 10.102, 15.956], [8.797, 6.863, 15.056], [7.648, 6.348, 21.227], [5.862, 2.285, 19.485], [9.397, 7.759, 21.708], [5.879, 7.485, 19.551], [7.645, 3.624, 21.423], [5.894, 2.508, 21.712], [0.646, 8.875, 21.423], [9.395, 3.948, 23.238], [7.648, -0.156, 22.816], [7.645, 1.098, 21.235], [9.546, -0.11, 15.338], [0.647, -0.157, 22.817], [5.901, 9.197, 23.238], [2.397, 3.946, 23.24], [3.845, 1.034, 15.761], [2.403, 2.279, 19.633], [7.65, 8.877, 21.419], [3.824, 4.901, 17.355], [7.734, 6.086, 19.018], [7.799, 2.219, 17.506], [5.892, 1.14, 23.189], [9.415, 7.435, 19.477], [2.395, 6.388, 23.178], [0.64, 6.267, 19.045], [5.897, 6.391, 23.18], [4.146, 5.096, 22.808], [4.244, 0.94, 19.122], [4.143, 3.623, 21.42], [9.395, 9.195, 23.241], [9.398, 1.138, 23.189], [2.374, 3.624, 18.011], [0.877, 7.513, 17.398], [4.074, 6.37, 15.799], [2.394, 1.136, 23.191], [0.553, 0.89, 16.016], [5.894, 3.95, 23.234], [2.331, 8.932, 17.748], [7.578, 7.185, 17.268], [9.554, 4.848, 19.232], [2.395, 2.506, 21.715], [0.646, 6.348, 21.225], [4.147, 6.348, 21.225], [2.399, 9.194, 23.236], [5.843, -0.211, 19.378], [9.399, 6.389, 23.182], [7.957, 9.951, 17.934], [2.32, 7.582, 19.568], [0.646, 1.096, 21.233], [5.918, 5.06, 19.013], [3.895, 7.49, 17.566], [9.395, 2.508, 21.714], [4.196, 6.131, 19.137], [4.144, 1.097, 21.233], [5.9, 7.76, 21.706], [8.017, 4.795, 17.328], [4.149, -0.157, 22.816], [4.151, 8.876, 21.422], [9.433, 1.976, 19.507], [7.51, 0.998, 19.089], [0.647, 3.623, 21.423], [1.409, 6.451, 11.939], [5.143, 10.416, 11.631], [5.979, 8.8, 17.703], [1.024, 4.193, 14.898], [5.904, 3.568, 17.162], [9.904, 2.686, 15.738], [3.89, 2.267, 17.54], [3.98, 0.458, 13.837], [2.191, 2.298, 15.397], [5.706, 1.787, 15.585], [7.601, 5.664, 15.807], [4.025, 8.821, 13.156], [4.677, 8.133, 15.097], [2.356, 5.014, 19.421], [7.866, 2.096, 14.544], [9.377, 8.604, 16.826], [1.15, 3.765, 12.336], [4.373, 1.324, 12.379], [7.768, 4.199, 14.804], [5.837, 5.556, 15.796]]}, "notes_on_the_results": {"known_limit": "Where our DFT code holds a lanthanide's 4f shell in the core, it uses pslibrary's PAW files with an added f projector. That projector was set by agreement with VASP, so a repeat in VASP isn't wholly independent. "}, "run_times": ["melt and quench of 2 cells with the learned potential PET-MAD, 64 runs (164 atoms): 2,030 to 4,439 s each on 4 vCPUs (AMD EPYC, Intel Xeon).", "r²SCAN relaxation in our DFT code, 128 runs (164 atoms): 111 to 1,265 s each on 16 vCPUs (AMD EPYC, Intel Xeon).", "HSE06 single point in our DFT code, 4 runs (164 atoms): 467 to 897 s each on 16 vCPUs (AMD EPYC, Intel Xeon)."]}